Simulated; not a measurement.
{"formula": "CaTiTeO6", "space_group": "P312", "property": "band gap", "method": {"name": "HSE06, without phonons or spin–orbit coupling, but for the values that name the coupling", "program": "dft"}, "notes": ["HSE06's band edges were sought on its k-mesh, at points where the ground state's bands lie at or near their edges, and where its own levels pointed to a narrower gap. So a place that symmetry doesn't fix is usually taken from those bands, and is only rough.", "The change that spin–orbit coupling makes to the gap is from HSE06 made self-consistent with it.", "Coordinates of k are in the reciprocal axes of the conventional cell."], "structure": {"cell": {"a": 5.16, "c": 5.007}, "sites": [["Ca", "1a", 0, 0, 0], ["Ti", "1d", "1/3", "2/3", 0.5], ["Te", "1f", "2/3", "1/3", 0.5], ["O", "6l", 0.3758, 0.0061, 0.7131]], "relaxed_in": "r²SCAN", "starting_structure": "a calculated one, made by putting other elements into a structure from the Materials Project or the Crystallography Open Database and relaxing it with the learned potential PET-OMat"}, "values": {"band_gap_eV": 4.29, "gap_type": "indirect", "valence_top_at": "M", "conduction_bottom_at": "Γ", "least_direct_gap_eV": 4.59, "least_direct_gap_at": "near k = (0.04, 0, 0)", "band_gap_with_spin_orbit_eV": 4.3, "least_direct_gap_with_spin_orbit_eV": 4.58}, "ground_state": {"method": "r²SCAN", "program": "dft", "energy_above_hull_meV_per_atom": 0, "band_gap_eV": 3.08, "band_gap_with_spin_orbit_eV": 3.09, "magnetic_order": "none"}, "notes_on_the_results": {"on_the_method": {"known_error": "In our tests on 35 oxides of early transition metals to which it gave over 4 eV, HSE06's gap was always wider than the measured one, mostly an edge of absorption, by 1.0 eV on average."}}, "run_times": {"this_property": ["HSE06 single point with band energies, 2 runs (9 atoms, 4×4×4 k-mesh): 8 s (bands at 2 k-points) and 13 s (bands at 1 k-point) on 16 vCPUs (AMD EPYC).", "HSE06+SOC single point with band energies (9 atoms, 4×4×4 k-mesh, bands at 1 k-point): 59 s on 16 vCPUs (AMD EPYC).", "Together these used 21 vCPU-minutes."]}}